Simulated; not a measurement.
{"series": "A radical breaks one of a surface atom's bonds (the surface: amorphous SiO₂ with 4.1 F per nm²; the site: 1; the bond: to *O (a back bond); the atom's end groups: F; the atom's bonds to the solid: 3; the atom that the radical attacks: its neighbour)", "what_changes": "the etchant", "about": "These values are gathered from the members' own records, and the series may have further members that aren't given here. A pair of members is compared in the methods that have both. The methods disagree on it if two put it in opposite orders, each by more than any stated margin, and it's otherwise too close to tell if one is within that margin. Signs are counted likewise. A percentage is null where the mean size is within the margin. Agreement between methods doesn't show that they're right.", "quantities": [{"quantity": "the adsorption energy, in eV", "methods_and_checks": [{"for": ["CF₃"], "about": "Plane-wave PAW DFT on slabs in VASP 6.6.1, with no zero-point terms. A learned potential proposed the structures, r²SCAN+rVV10 converged them, and any other method is a single point on those. For five abstractions of H from silanes and germane by H or Br atoms in the gas, whose measured activation energies are 0.03 to 0.22 eV, r²SCAN+rVV10 and HSE06-D3(BJ) gave no barrier, and CCSD(T) on r²SCAN+rVV10's paths was 67% too low, so all missed our mark. The highest step of one atom's removal didn't predict the measured activation energies of eight whole etches of Si and SiO₂, and missed our mark. Three of those, all by halogens or their atoms, had a stage for which no path to a stable product was found, and the other five were off by 0.8 eV on average (about 80%). These checks, and any counts of repeated searches, are from calculations in our DFT code, another code. The quickest 26 of 28 steps that were searched afresh in both codes had the same sort of outcome, though in one a search found only a part of the path. Their r²SCAN+rVV10 barriers and other energies differed by a mean 0.018 eV (under 2%), and by at most 0.05 eV but for two reaction energies (0.13 and 0.28 eV), whose searches probably found different products. The other 2 weren't compared. RPBE has no dispersion term, so can put a state that dispersion binds, as it does a large adsorbed molecule, far too high. The methods' agreement is therefore also counted without it."}, {"for": ["H"], "about": "Plane-wave PAW DFT on slabs in VASP 6.6.1, with no zero-point terms. A learned potential proposed the structures, r²SCAN+rVV10 converged them, and any other method is a single point on those. For five abstractions of H from silanes and germane by H or Br atoms in the gas, whose measured activation energies are 0.03 to 0.22 eV, r²SCAN+rVV10 and HSE06-D3(BJ) gave no barrier, and CCSD(T) on r²SCAN+rVV10's paths was 67% too low, so all missed our mark. The highest step of one atom's removal didn't predict the measured activation energies of eight whole etches of Si and SiO₂, and missed our mark. Three of those, all by halogens or their atoms, had a stage for which no path to a stable product was found, and the other five were off by 0.8 eV on average (about 80%). These checks, and any counts of repeated searches, are from calculations in our DFT code, another code. The quickest 26 of 28 steps that were searched afresh in both codes had the same sort of outcome, though in one a search found only a part of the path. Their r²SCAN+rVV10 barriers and other energies differed by a mean 0.018 eV (under 2%), and by at most 0.05 eV but for two reaction energies (0.13 and 0.28 eV), whose searches probably found different products. The other 2 weren't compared. RPBE has no dispersion term, so can put a state that dispersion binds, as it does a large adsorbed molecule, far too high. The methods' agreement is therefore also counted without it. A value “on a cluster” is a hybrid's on the slab, corrected to the named method on a cluster that is cut from it, and so isn't independent of that hybrid's."}], "members": [{"member": "CF₃", "note": "Its own record lists a doubt.", "r²SCAN+rVV10": -0.35, "HSE06-D3(BJ)": -0.25, "rev-vdW-DF2": -0.27, "RPBE": 0.26}, {"member": "H", "note": "Its own record lists a doubt.", "r²SCAN+rVV10": -0.1, "CCSD(T) on a cluster": -0.05, "HSE06-D3(BJ)": -0.06, "rev-vdW-DF2": -0.11, "RPBE": 0.1, "ωB97M-V on a cluster": -0.03}], "agreement": {"margin": 0.03, "all methods but RPBE and CCSD(T) on a cluster and ωB97M-V on a cluster": {"on_each_member's_sign": {"agree": 2, "disagree": 0}, "on_each_pair's_order": {"agree": 1, "disagree": 0}}, "all methods": {"on_each_member's_sign": {"agree": 0, "disagree": 2}, "on_each_pair's_order": {"agree": 0, "disagree": 1}}, "HSE06-D3(BJ) against r²SCAN+rVV10": {"on_each_member's_sign": {"agree": 2, "disagree": 0}, "on_each_pair's_order": {"agree": 1, "disagree": 0}, "mean_difference": 0.07, "mean_absolute_difference_as_percent_of_the_mean_size": 31.1, "mean_absolute_difference_in_changes_between_members_as_percent_of_their_mean_size": 24.0}, "rev-vdW-DF2 against r²SCAN+rVV10": {"on_each_member's_sign": {"agree": 2, "disagree": 0}, "on_each_pair's_order": {"agree": 1, "disagree": 0}, "mean_difference": 0.035, "mean_absolute_difference_as_percent_of_the_mean_size": 20.0, "mean_absolute_difference_in_changes_between_members_as_percent_of_their_mean_size": 36.0}, "RPBE against r²SCAN+rVV10": {"on_each_member's_sign": {"agree": 0, "disagree": 2}, "on_each_pair's_order": {"agree": 0, "disagree": 1}, "mean_difference": 0.405, "mean_absolute_difference_as_percent_of_the_mean_size": 180.0, "mean_absolute_difference_in_changes_between_members_as_percent_of_their_mean_size": 164.0}}}, {"quantity": "the reaction energy, in eV", "methods_and_checks": [{"for": ["CF₃"], "about": "Plane-wave PAW DFT on slabs in VASP 6.6.1, with no zero-point terms. A learned potential proposed the structures, r²SCAN+rVV10 converged them, and any other method is a single point on those. For five abstractions of H from silanes and germane by H or Br atoms in the gas, whose measured activation energies are 0.03 to 0.22 eV, r²SCAN+rVV10 and HSE06-D3(BJ) gave no barrier, and CCSD(T) on r²SCAN+rVV10's paths was 67% too low, so all missed our mark. The highest step of one atom's removal didn't predict the measured activation energies of eight whole etches of Si and SiO₂, and missed our mark. Three of those, all by halogens or their atoms, had a stage for which no path to a stable product was found, and the other five were off by 0.8 eV on average (about 80%). These checks, and any counts of repeated searches, are from calculations in our DFT code, another code. The quickest 26 of 28 steps that were searched afresh in both codes had the same sort of outcome, though in one a search found only a part of the path. Their r²SCAN+rVV10 barriers and other energies differed by a mean 0.018 eV (under 2%), and by at most 0.05 eV but for two reaction energies (0.13 and 0.28 eV), whose searches probably found different products. The other 2 weren't compared. RPBE has no dispersion term, so can put a state that dispersion binds, as it does a large adsorbed molecule, far too high. The methods' agreement is therefore also counted without it."}, {"for": ["H"], "about": "Plane-wave PAW DFT on slabs in VASP 6.6.1, with no zero-point terms. A learned potential proposed the structures, r²SCAN+rVV10 converged them, and any other method is a single point on those. For five abstractions of H from silanes and germane by H or Br atoms in the gas, whose measured activation energies are 0.03 to 0.22 eV, r²SCAN+rVV10 and HSE06-D3(BJ) gave no barrier, and CCSD(T) on r²SCAN+rVV10's paths was 67% too low, so all missed our mark. The highest step of one atom's removal didn't predict the measured activation energies of eight whole etches of Si and SiO₂, and missed our mark. Three of those, all by halogens or their atoms, had a stage for which no path to a stable product was found, and the other five were off by 0.8 eV on average (about 80%). These checks, and any counts of repeated searches, are from calculations in our DFT code, another code. The quickest 26 of 28 steps that were searched afresh in both codes had the same sort of outcome, though in one a search found only a part of the path. Their r²SCAN+rVV10 barriers and other energies differed by a mean 0.018 eV (under 2%), and by at most 0.05 eV but for two reaction energies (0.13 and 0.28 eV), whose searches probably found different products. The other 2 weren't compared. RPBE has no dispersion term, so can put a state that dispersion binds, as it does a large adsorbed molecule, far too high. The methods' agreement is therefore also counted without it. A value “on a cluster” is a hybrid's on the slab, corrected to the named method on a cluster that is cut from it, and so isn't independent of that hybrid's."}], "members": [{"member": "CF₃", "note": "Its own record lists a doubt.", "r²SCAN+rVV10": 1.67, "HSE06-D3(BJ)": 1.73, "rev-vdW-DF2": 1.55, "RPBE": 2.18}, {"member": "H", "note": "Its own record lists a doubt. It's to the lowest product found, which is at another bond or site than the path. The path's own is -0.15 eV in r²SCAN+rVV10.", "r²SCAN+rVV10": -0.26, "HSE06-D3(BJ)": -0.34, "rev-vdW-DF2": -0.5, "RPBE": -0.61}], "agreement": {"margin": 0.03, "all methods but RPBE": {"on_each_member's_sign": {"agree": 2, "disagree": 0}, "on_each_pair's_order": {"agree": 1, "disagree": 0}}, "all methods": {"on_each_member's_sign": {"agree": 2, "disagree": 0}, "on_each_pair's_order": {"agree": 1, "disagree": 0}}, "HSE06-D3(BJ) against r²SCAN+rVV10": {"on_each_member's_sign": {"agree": 2, "disagree": 0}, "on_each_pair's_order": {"agree": 1, "disagree": 0}, "mean_difference": -0.01, "mean_absolute_difference_as_percent_of_the_mean_size": 7.3, "mean_absolute_difference_in_changes_between_members_as_percent_of_their_mean_size": 7.3}, "rev-vdW-DF2 against r²SCAN+rVV10": {"on_each_member's_sign": {"agree": 2, "disagree": 0}, "on_each_pair's_order": {"agree": 1, "disagree": 0}, "mean_difference": -0.18, "mean_absolute_difference_as_percent_of_the_mean_size": 18.7, "mean_absolute_difference_in_changes_between_members_as_percent_of_their_mean_size": 6.2}, "RPBE against r²SCAN+rVV10": {"on_each_member's_sign": {"agree": 2, "disagree": 0}, "on_each_pair's_order": {"agree": 1, "disagree": 0}, "mean_difference": 0.08, "mean_absolute_difference_as_percent_of_the_mean_size": 44.6, "mean_absolute_difference_in_changes_between_members_as_percent_of_their_mean_size": 44.6}}}]}